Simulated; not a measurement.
{"formula": "NaNO2", "space_group": "Imm2", "property": "relaxed structure and ground state", "method": {"name": "vdW-DF3-opt2", "program": "VASP 6.6.1", "in_general": "The crystal is relaxed with density functional theory in VASP, a plane-wave PAW code, using vdW-DF3-opt2, a nonlocal van der Waals functional, with spin. DFT starts from a learned potential's guess (PET-MAD or PET-OMat) where that lies near the starting structure, and from the starting structure too where the guess goes far. A few collinear magnetic orders are tried wherever a moment survives, and the relaxation keeps the starting symmetry unless such an order lowers it. All this is at 0 K, for perfectly ordered crystals, without zero-point energy, spin–orbit coupling or a Hubbard U. VASP gives the energies, forces and stresses, and our own optimiser moves the atoms and the cell, with the stress corrected for the finite cutoff."}, "structure": {"cell": {"a": 3.491, "b": 5.416, "c": 5.519}, "sites": [["Na", "2a", 0, 0, 0], ["N", "2a", 0, 0, 0.4623], ["O", "4d", 0, 0.1964, 0.5868]], "relaxed_in": "vdW-DF3-opt2", "starting_structure": "a measured one from the Crystallography Open Database", "before_relaxation": {"space_group": "Imm2", "cell": {"a": 3.502, "b": 5.379, "c": 5.521}, "sites": [["Na", "2a", 0, 0, 0], ["N", "2a", 0, 0, 0.4656], ["O", "4d", 0, 0.1965, 0.5883]]}}, "values": {"volume_Å3_per_atom": 13.04, "density_g_per_cm3": 2.2, "formation_energy_eV_per_atom": -1.003, "band_gap_eV": 2.4, "least_direct_gap_eV": 2.58, "magnetic_order": "none"}, "measured": ["Measured at 30 K: a = 3.502 Å, b = 5.379 Å and c = 5.521 Å (Gohda et al., Acta Crystallographica B, 2000; COD 2101996). The relaxed volume is 0.3% larger. In the measured cell, the relaxed fractional coordinates put every atom within 0.01 Å of its measured place."], "notes_on_the_results": {"notes": ["Relaxed NaNO₂: space group Imm2, 4 atoms in the primitive cell, 13.04 Å³ per atom, 2.20 g/cm³", "Neighbours: Na has 6 O (4 at 2.45 and 2 at 2.52 Å) and 1 N at 2.55 Å [1 more N at 2.97 Å]. N has 2 O at 1.27 Å (114° apart) and 1 Na at 2.55 Å. O has 1 N at 1.27 Å and 3 Na (2 at 2.45 and 1 at 2.52 Å). The shortest Na–Na distance is 3.49 Å.", "Formation energy: −1.003 eV per atom, from bcc Na (space group Im-3m), N₂ molecules and O₂ molecules.", "Magnetism: no moments survive from a start with parallel spins.", "Band gap (vdW-DF3-opt2): 2.40 eV, indirect, from the zone-boundary point k = (0.5, 0.5, 0.5) to a point near k = (0.44, 0, 0). The least direct gap is 2.58 eV, at a point near k = (0.47, 0, 0.02). Here k is in the reciprocal axes of the conventional cell."]}, "run_times": {"this_calculation": ["The learned potential PET-MAD, first guess at the structure, which DFT may not use (4 atoms): 13 s on 4 vCPUs (Intel Xeon).", "VASP, vdW-DF3-opt2 single point, 2 runs (4 atoms): 15 s (96 k-points, spin-polarised, light settings) and 15 s (384 k-points) on 16 vCPUs (AMD EPYC).", "The learned potential PET-OMat, finite-difference Hessian to precondition DFT's relaxation (4 atoms): 7 s on 4 vCPUs (AMD EPYC).", "VASP, vdW-DF3-opt2 relaxation (4 atoms, 96 k-points, 4 steps): 40 s on 16 vCPUs (Intel Xeon).", "VASP, vdW-DF3-opt2 single point with band energies (4 atoms, 180 k-points, bands at 242 k-points): 32 s on 16 vCPUs (Intel Xeon).", "Together these used 29 vCPU-minutes."]}}